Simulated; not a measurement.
{"formula": "MgIn5Sn4", "space_group": "P4/mmm", "property": "Bader charges", "method": {"name": "r²SCAN, with Bader's analysis of the density", "program": "our DFT code", "known_error": "In our tests on over 100 crystals, our DFT code's and VASP's mean charges of an element differed by 0.01 e in the median, and by about 0.3 e at most, in perchlorates, where our DFT code's match a calculation with all the electrons."}, "notes": ["Sites are numbered by element in the order of the structure's list, and are given only where an element's atoms differ by 0.05 e or more.", "A Bader charge is not an oxidation state: in a salt it's usually smaller, and in an alloy it also counts how the atoms share the space.", "Our own script averages the atoms' charges, and gives any maximum of the density on a bond between two like atoms of a non-metal or metalloid to those atoms.", "Electrons between the atoms, as in an electride, count as an atom's unless the density has a maximum there.", "The values leave out spin–orbit coupling.", "The remaining notes are on the crystal's structure and ground state.", "r²SCAN puts grey tin, the reference for Sn, about 0.1 eV per atom too far below white tin, the metal (against the real difference in Mehl et al., arXiv:2010.07168). So a metal's formation energy can be about 0.1 eV too high for each Sn atom, as our fit to measured intermetallics also finds, with a wide scatter. That changes its energy above the hull only where elemental Sn is a competing phase."], "values": {"mean_charges_e": {"Mg": 1.4, "In": -0.1, "Sn": -0.23}, "charges_of_unlike_sites_e": {"In1": 0.13, "In2": -0.41, "In3": 0.1, "Sn1": -0.36, "Sn2": -0.1}, "mean_basin_volumes_Å3": {"Mg": 9.2, "In": 27.2, "Sn": 29.3}}, "structure": {"cell": {"a": 4.044, "c": 16.038}, "sites": [["Mg", "1a", 0, 0, 0], ["In", "1d", 0.5, 0.5, 0.5], ["In", "2h", 0.5, 0.5, 0.0979], ["In", "2h", 0.5, 0.5, 0.2968], ["Sn", "2g", 0, 0, 0.1905], ["Sn", "2g", 0, 0, 0.3936]], "relaxed_in": "r²SCAN", "starting_structure": "a calculated one from the Alexandria database"}, "ground_state": {"method": "r²SCAN", "program": "our DFT code", "energy_above_hull_meV_per_atom": 124, "magnetic_order": "none"}, "run_times": {"this_property": ["Our DFT code, r²SCAN single point with Bader charges (10 atoms, 324 k-points): 26 s on 4 vCPUs (AMD EPYC)."]}}